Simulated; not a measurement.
{"material": "amorphous Ge₃₅As₂₄Te₂₈Se₁₃", "family": "infrared chalcogenide glasses", "design": {"base": "Ge", "second": "Se", "second_percent": 13, "third": "Te", "third_percent": 28, "fourth": "As", "fourth_percent": 24}, "nominal_atomic_percent": {"As": 24.0, "Ge": 35.0, "Se": 13.0, "Te": 28.0}, "method": "One cell of this glass, which learned potentials quenched from the melt and DFT then relaxed. One cell's values scatter about the glass's. The melts were cooled under a load, which was chosen to bring six trial glasses near their measured densities. So fast a quench leaves more disorder than a real glass has, and the composition may really crystallise or unmix. VASP then calculated the cells in r²SCAN+rVV10 at one k-point, without spin. A cell counts as relaxed if no force is over 0.15 eV/Å. A learned potential proposes how the ions follow a strain or a field, and directions in which it slides are pinned. That can leave one cell's modulus a fifth too high. The moduli are Voigt's averages, an upper bound. Neighbours are counted within 0.4 Å of the sum of their covalent radii but not across four-membered rings, and their means are over the atoms. The mean bond length averages each kind of bond's median. The formation energy is from the elements' crystals and molecules, whose runs had their own cutoff and k-meshes, with no correction. The electrons' responses are plain r²SCAN's. The spectrum is of independent electrons on a finer mesh, with the empty bands raised by HSE06's shift. Tauc's line is fitted where α is 100,000 to 400,000 per cm. The index is at 1550 nm, from that spectrum alone. The index leaves out the defects' absorption, below the Tauc gap or under 0.25 eV in r²SCAN. A nearly gapless cell's index can be a fifth from the others'.", "check_against_measurements": {"summary": "Against measurements on chalcogenide films and glasses, this method's mean error, and its root-mean-square error in a change, were: density 3% low and 4% (32 cases, and 1 with no value); Young's modulus 14% low and 20% (32 cases); index 7% high and 11% (18 cases); dielectric constant κ 4% high and 24% (8 cases, and 2 with no value); Tauc gap 22% low and 29% (27 cases). Over amorphous materials of all sorts, they were 1% high and 2% for 50 bond lengths, and 1% high and 13% for 53 coordination numbers. Between like materials the Tauc gap did no better than predicting no change. There were too few cases to judge dielectric constant κ. No formation energy or thermal conductivity was compared.", "properties": {"density": {"bar": "met", "least_change_taken_as_resolved": "10%"}, "Young's modulus": {"bar": "missed, with an error in a change of 20%, against a bar of 13% and 44% for predicting no change", "least_change_taken_as_resolved": "22%"}, "refractive index": {"bar": "missed, with an error in a change of 11%, against a bar of 3.5% and 22% for predicting no change", "least_change_taken_as_resolved": "13%"}, "mean bond length": {"bar": "missed, with an error in a change of 2.7% among films, against a bar of 2% and 22% for predicting no change", "least_change_taken_as_resolved": "4%"}, "mean coordination number": {"bar": "missed, with an error in a change of 13% (15% among films), against a bar of 10% and 69% for predicting no change", "least_change_taken_as_resolved": "17%"}}, "failed": {"Tauc gap, between like materials": "an error in a change of 29%, against a bar of 9% and 24% for predicting no change"}}, "atoms_in_the_cell": {"As": 24, "Ge": 35, "Se": 13, "Te": 28}, "density_g_per_cm3": 5.082, "youngs_modulus_gpa": 26.457, "mean_coordination": 2.92, "mean_bond_length_angstrom": 2.553, "formation_energy_ev_per_atom": 0.022, "refractive_index": 4.025, "tauc_gap_ev": 0.687, "bulk_modulus_gpa": 21.057, "shear_modulus_gpa": 10.25, "hse06_gap_between_levels_at_gamma_ev": 0.615, "failures": ["It gave no response to a field. Its ε∞ was very uneven or far too large, as a level in the gap can make it, and is left out."], "structure_from_the_learned_potential": {"cubic_cell_side_angstrom": 14.192, "positions_angstrom": {"As": [[9.716, 8.706, 5.824], [6.053, 6.774, 1.731], [7.07, 8.897, 2.587], [12.923, 7.303, 5.185], [2.682, 14.024, 13.959], [7.739, 13.762, 9.437], [4.856, 12.063, 11.558], [12.633, 0.031, 0.919], [10.651, 6.442, 5.43], [4.383, 8.057, 12.31], [2.302, 9.194, 1.479], [5.067, 10.174, 3.244], [10.582, 8.935, 8.139], [13.552, 7.124, 7.587], [4.167, 10.746, 1.045], [2.74, 10.097, 9.245], [5.225, 6.899, 10.281], [12.798, 8.546, 2.515], [4.386, 14.029, 3.707], [10.909, 1.373, 13.662], [1.459, 9.308, 13.339], [7.536, 9.824, 0.303], [11.579, 5.534, 7.602], [3.224, 6.124, 13.336]], "Ge": [[1.939, 10.587, 6.945], [9.759, 8.88, 0.658], [12.06, 0.802, 3.395], [0.48, 0.944, 14.136], [10.279, 5.228, 11.34], [0.878, 5.07, 12.05], [11.25, 5.496, 13.653], [8.003, 1.191, 1.282], [13.846, 11.468, 7.318], [3.149, 5.791, 9.613], [6.136, 12.357, 3.294], [8.732, 4.872, 7.887], [3.099, 12.847, 1.884], [3.663, 7.086, 1.348], [11.919, 3.381, 0.499], [0.9, 5.42, 6.783], [4.782, 4.215, 12.877], [7.337, 4.388, 13.792], [3.949, 12.24, 9.29], [7.654, 7.768, 6.736], [6.129, 1.515, 3.013], [12.238, 1.565, 11.608], [6.429, 7.782, 13.712], [13.388, 9.092, 0.113], [12.459, 3.399, 6.361], [5.93, 12.979, 7.861], [0.005, 9.955, 4.037], [11.183, 12.098, 10.009], [1.957, 0.079, 7.003], [13.331, 11.812, 0.686], [4.946, 9.022, 9.093], [7.379, 1.748, 8.334], [2.568, 2.452, 6.383], [3.359, 3.595, 2.855], [7.716, 0.687, 4.901]], "Se": [[12.443, 10.485, 5.657], [2.333, 13.931, 9.367], [1.802, 8.899, 5.244], [0.443, 3.255, 7.733], [0.223, 0.685, 11.77], [9.724, 11.182, 8.339], [1.168, 6.864, 10.252], [7.23, 5.59, 6.027], [7.832, 6.381, 12.449], [2.482, 5.808, 2.969], [3.075, 12.377, 5.886], [13.397, 6.636, 13.588], [5.43, 3.589, 4.007]], "Te": [[9.572, 13.868, 3.026], [8.526, 7.546, 9.217], [8.962, 2.973, 12.107], [1.156, 11.932, 12.91], [6.654, 10.36, 10.642], [4.078, 2.428, 0.579], [9.264, 2.099, 6.551], [0.363, 3.437, 0.554], [3.189, 3.412, 10.797], [7.473, 12.275, 5.679], [1.565, 1.99, 3.868], [13.585, 13.94, 6.732], [11.244, 9.207, 12.59], [11.073, 0.475, 9.577], [10.983, 3.271, 2.883], [13.432, 10.828, 9.808], [5.535, 9.229, 6.587], [6.244, 0.094, 11.533], [6.771, 13.086, 0.722], [12.609, 3.964, 10.68], [0.639, 12.364, 2.954], [3.448, 5.789, 7.03], [9.978, 6.446, 1.566], [5.328, 1.129, 6.841], [6.758, 3.939, 9.496], [10.904, 10.405, 2.47], [13.842, 4.895, 4.484], [10.352, 11.833, 12.493]]}}, "structure_relaxed_by_dft": {"cubic_cell_side_angstrom": 14.295, "positions_angstrom": {"As": [[9.788, 8.656, 5.772], [6.116, 6.926, 1.623], [7.162, 9.087, 2.38], [12.925, 7.202, 5.054], [2.635, 13.98, 14.158], [7.761, 13.81, 9.525], [4.896, 11.996, 11.609], [12.684, 0.114, 1.068], [10.647, 6.338, 5.356], [4.315, 8.118, 12.316], [2.371, 9.32, 1.496], [5.181, 10.297, 3.19], [10.76, 9.076, 8.038], [13.419, 7.023, 7.505], [4.212, 10.899, 1.024], [2.775, 10.129, 9.188], [5.143, 6.892, 10.338], [12.661, 8.636, 2.54], [4.645, 14.285, 3.63], [11.022, 1.367, 13.924], [1.437, 9.405, 13.491], [7.437, 9.98, 0.043], [11.549, 5.353, 7.488], [3.16, 6.233, 13.409]], "Ge": [[1.951, 10.651, 6.893], [9.725, 9.065, 0.485], [12.466, 1.236, 3.54], [0.485, 0.914, 0.057], [10.214, 5.083, 11.348], [0.693, 5.147, 12.103], [11.19, 5.561, 13.665], [8.697, 1.132, 1.665], [13.966, 11.522, 7.362], [3.012, 5.85, 9.668], [6.256, 12.492, 3.377], [8.683, 4.819, 8.343], [3.032, 12.9, 2.096], [3.708, 7.2, 1.3], [11.986, 3.491, 0.512], [0.8, 5.368, 6.797], [4.713, 4.294, 12.899], [7.263, 4.546, 13.851], [3.996, 12.265, 9.339], [7.804, 7.742, 6.871], [6.528, 1.517, 3.075], [12.335, 1.47, 11.806], [6.413, 7.862, 13.652], [13.413, 9.187, 0.132], [12.546, 3.309, 6.2], [5.983, 13.029, 7.902], [14.12, 10.016, 4.061], [11.298, 12.19, 10.02], [2.02, 0.039, 7.015], [13.051, 11.913, 0.707], [4.962, 8.999, 9.072], [7.241, 1.765, 8.591], [2.677, 2.473, 6.629], [3.699, 3.667, 2.823], [7.894, 0.783, 5.185]], "Se": [[12.474, 10.552, 5.756], [2.482, 14.059, 9.391], [1.711, 8.975, 5.186], [0.334, 3.207, 7.741], [0.254, 0.649, 11.968], [9.945, 11.373, 8.199], [1.005, 6.921, 10.276], [7.412, 5.522, 6.298], [7.81, 6.427, 12.388], [2.693, 5.836, 2.984], [3.106, 12.466, 5.862], [13.254, 6.863, 13.382], [5.84, 3.719, 3.846]], "Te": [[10.141, 14.114, 3.636], [8.76, 7.752, 9.327], [8.891, 2.953, 12.405], [1.1, 11.997, 13.016], [6.707, 10.325, 10.614], [4.096, 2.462, 0.504], [9.328, 2.228, 7.0], [0.344, 3.455, 0.62], [2.9, 3.511, 10.917], [7.617, 12.359, 5.787], [1.934, 2.151, 4.022], [13.737, 13.993, 6.762], [11.336, 9.334, 12.579], [11.211, 0.471, 9.682], [11.017, 3.494, 2.932], [13.535, 10.871, 9.851], [5.675, 9.179, 6.588], [6.35, 14.158, 11.711], [7.633, 12.973, 1.185], [12.629, 3.868, 10.786], [0.3, 12.331, 2.9], [3.341, 5.857, 7.075], [9.967, 6.637, 1.459], [5.405, 1.08, 6.829], [6.451, 3.884, 9.735], [10.921, 10.663, 2.353], [14.016, 4.833, 4.41], [10.255, 11.926, 12.4]]}}, "run_times": ["melt and quench on a learned NEP in LAMMPS, and an anneal on PET-MAD-S 1.6, 6 runs (100 atoms): 743 to 1,207 s each on 4 vCPUs (AMD EPYC, Intel Xeon).", "r²SCAN+rVV10 relaxation in VASP, 6 runs (100 atoms): 544 to 1,119 s each on 16 vCPUs (AMD EPYC).", "r²SCAN response to a field in VASP, 4 runs (100 atoms): 2,649 to 3,803 s each on 16 vCPUs (AMD EPYC, Intel Xeon).", "r²SCAN+rVV10 force constants in VASP, 4 runs (100 atoms): 630 to 893 s each on 16 vCPUs (AMD EPYC, Intel Xeon).", "r²SCAN+rVV10 elastic constants in VASP, 6 runs (100 atoms): 703 to 1,506 s each on 16 vCPUs (AMD EPYC, Intel Xeon).", "HSE06 levels in VASP, 4 runs (100 atoms): 219 to 943 s each on 16 vCPUs (AMD EPYC, Intel Xeon).", "r²SCAN optical spectrum in VASP, 4 runs (100 atoms): 552 to 947 s each on 16 vCPUs (AMD EPYC, Intel Xeon)."]}